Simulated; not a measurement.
{"formula": "K2O2", "space_group": "Cmce", "property": "relaxed structure and ground state", "method": {"name": "rev-vdW-DF2", "program": "VASP 6.6.1", "in_general": "The crystal is relaxed with density functional theory in VASP, a plane-wave PAW code, using rev-vdW-DF2, a nonlocal van der Waals functional, with spin. DFT starts from a learned potential's guess (PET-MAD or PET-OMat) where that lies near the starting structure, and from the starting structure too where the guess goes far. A few collinear magnetic orders are tried wherever a moment survives, and the relaxation keeps the starting symmetry unless such an order lowers it. All this is at 0 K, for perfectly ordered crystals, without zero-point energy, spin–orbit coupling or a Hubbard U. VASP gives the energies, forces and stresses, and our own optimiser moves the atoms and the cell, with the stress corrected for the finite cutoff."}, "notes": ["Its formula, as written here, counts as 2 formula units."], "values": {"volume_Å3_per_atom": 18.85, "density_g_per_cm3": 2.43, "formation_energy_eV_per_atom": -1.207, "band_gap_eV": 2.41, "least_direct_gap_eV": 2.48, "magnetic_order": "none"}, "structure": {"cell": {"a": 6.732, "b": 6.963, "c": 6.436}, "sites": [["K", "8e", 0.25, 0.1593, 0.25], ["O", "8f", 0, 0.0877, 0.5704]], "relaxed_in": "rev-vdW-DF2", "starting_structure": "a measured one from the Crystallography Open Database", "before_relaxation": {"space_group": "Cmce", "cell": {"a": 6.736, "b": 7.001, "c": 6.479}, "sites": [["K", "8e", 0.25, 0.16, 0.25], ["O", "8f", 0, 0.088, 0.566]]}}, "measured": ["Measured at an unlisted temperature: a = 6.736 Å, b = 7.001 Å and c = 6.479 Å (Wyckoff, Crystal Structures, volume 1, 1963; COD 9008989). The relaxed volume is 1.3% smaller. In the measured cell, the relaxed fractional coordinates put every atom within 0.03 Å of its measured place."], "notes_on_the_results": {"notes": ["Relaxed K₂O₂ (its formula unit is taken as KO): space group Cmce, 8 atoms in the primitive cell, 18.85 Å³ per atom, 2.43 g/cm³", "Neighbours: K has 6 O (2 at 2.67, 2 at 2.70 and 2 at 2.71 Å). O has 1 O at 1.52 Å and 6 K (2 at 2.67, 2 at 2.70 and 2 at 2.71 Å). The shortest K–K distance is 3.37 Å.", "Formation energy: −1.207 eV per atom, from bcc K (space group Im-3m) and O₂ molecules.", "Magnetism: no moments survive from a start with parallel spins.", "Band gap (rev-vdW-DF2): 2.41 eV, indirect, from the zone-boundary point k = (0, 1, 0) to a point near k = (0, 0.32, 0). The least direct gap is 2.48 eV, at a point near k = (0, 0.33, 0). Here k is in the reciprocal axes of the conventional cell."]}, "run_times": {"this_calculation": ["VASP, rev-vdW-DF2 single point, 2 runs (8 atoms): 36 s (32 k-points, spin-polarised, light settings) and 56 s (144 k-points) on 16 vCPUs.", "The learned potential PET-OMat, finite-difference Hessian to precondition DFT's relaxation (8 atoms): 10 s on 4 vCPUs (AMD EPYC).", "VASP, rev-vdW-DF2 relaxation (8 atoms, 32 k-points, 3 steps): 58 s on 16 vCPUs (Intel Xeon).", "VASP, rev-vdW-DF2 single point with band energies (8 atoms, 72 k-points, bands at 104 k-points): 76 s on 16 vCPUs (AMD EPYC).", "Together these used 61 vCPU-minutes."]}}